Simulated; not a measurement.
{"formula": "Cu2MoO4", "space_group": "Fddd", "property": "lattice thermal conductivity", "of": {"temperature_K": 300}, "method": {"name": "harmonic phonons by finite displacements in r²SCAN", "program": "Our DFT code for the forces and phonopy 4.13 for the interpolation, with our own scripts for the force constants and sums", "known_error": "In our tests of r²SCAN, 11 of 136 crystals with a measured structure had an imaginary mode, and in 7 crystals whose lowest mode was at 20i to 73i cm⁻¹, VASP's lay within 9 cm⁻¹ of it."}, "notes": ["Wavevectors q are in the reciprocal axes of the conventional cell.", "The remaining notes are on the crystal's structure and ground state.", "r²SCAN binds monovalent Cu in oxides too weakly against divalent Cu and the metal, by about 0.1 eV for each Cu atom in our test against measurement. So it makes Cu₂O unstable against CuO and Cu, though the real one is stable.", "r²SCAN puts Cu's and Ag's filled d levels too high, so such a compound's gap is typically 0.8 to 1.5 eV too narrow, and can close."], "caution": "The crystal's structure or ground state is in some doubt; see the notes after the results.", "structure": {"origin_choice": 2, "cell": {"a": 8.917, "b": 9.26, "c": 9.949}, "sites": [["Cu", "16g", 0.125, 0.125, 0.4927], ["Mo", "8a", 0.125, 0.125, 0.125], ["O", "32h", -0.0133, 0.267, 0.4833]], "relaxed_in": "r²SCAN", "starting_structure": "a calculated one from the Open Quantum Materials Database"}, "values": {"conductivity_W_per_m_K": null}, "ground_state": {"method": "r²SCAN", "program": "our DFT code", "energy_above_hull_meV_per_atom": 52, "magnetic_order": "none"}, "notes_on_the_results": {"notes": ["No conductivity was calculated, since the Boltzmann equation needs every phonon to be real.", "There are imaginary modes at 2 of the 5 wavevectors that were calculated. The lowest calculated mode is 21i cm⁻¹ at the zone-boundary point q = (0, 0, 1). It has 45% of its kinetic energy on Cu, 33% on Mo and 22% on O. So the crystal would probably distort at 0 K, unless zero-point motion prevents it. Heat can make such a structure stable, which harmonic phonons can't show.", "The remaining notes are on the crystal's structure and ground state.", "The crystal's relaxation moved far from the starting structure."]}, "run_times": {"this_property": ["Our DFT code, r²SCAN single point (14 atoms, 128 k-points): 18 s on 4 vCPUs (AMD EPYC).", "Our DFT code, r²SCAN single point, 51 runs: from 13 s (14 atoms, 128 k-points) to 40 s (28 atoms, 64 k-points) on 16 vCPUs (AMD EPYC), summing to 21 min.", "Our DFT code, r²SCAN DFPT permittivity and Born charges with their ground state (14 atoms, 75 k-points, further k-points of its own for the field's response): 17 s on 16 vCPUs (AMD EPYC).", "phonopy, phonon spectrum and thermal properties from given force constants (14 atoms): 11 s on 4 vCPUs (Intel Xeon).", "phonopy, phonon density of states from given force constants (14 atoms): 5 s on 4 vCPUs (Intel Xeon).", "Together these used 5.6 vCPU-hours."]}}